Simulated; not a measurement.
{"formula": "La2(CN2)NCl", "space_group": "Cmmm", "property": "effective masses", "method": {"name": "r²SCAN without spin–orbit coupling or phonons, as the bare bands' conductivity masses, averaged over each edge's carriers at 300 K", "program": "The DFT code and BoltzTraP2 26.3.1", "known_error": "In our tests against HSE06 with spin–orbit coupling, r²SCAN's mean masses were 8% off for the electrons of 12 semiconductors and 13% off for the holes of nine, which were mostly too light."}, "notes": ["A carrier's mass is the harmonic mean over directions.", "The distance to the next band is the least at one k-point, among the states within 0.1 eV of the edge.", "Coordinates of k are in the reciprocal axes of the conventional cell.", "The remaining notes are on the crystal's structure and ground state.", "The gap in r²SCAN is typically 20 to 30% too narrow, by our tests."], "values": {"electron_mass_mₑ": 1.1, "electron_masses_by_direction_mₑ": {"along a": 0.91, "along c": 0.98, "along b": 1.6}, "electron_density_of_states_mass_mₑ": 1.1, "effective_density_of_conduction_states_at_300_K_per_cm3": 2.7e+19, "conduction_bottom_at": "zone-boundary point k = (0, 1, 0)", "distance_to_the_next_conduction_band_eV": 0.6, "hole_mass_mₑ": 1.5, "hole_masses_by_direction_mₑ": {"along c": 0.73, "along b": 2.6, "along a": 4.0}, "hole_density_of_states_mass_mₑ": 1.7, "effective_density_of_valence_states_at_300_K_per_cm3": 5.6e+19, "valence_top_at": "zone-boundary point k = (0, 0, 0.5)", "distance_to_the_next_valence_band_eV": 0.34}, "structure": {"cell": {"a": 9.632, "b": 13.447, "c": 3.945}, "sites": [["La", "4g", 0.2116, 0, 0], ["La", "4j", 0, 0.3619, 0.5], ["C", "4e", 0.25, 0.25, 0], ["N", "4h", 0.3441, 0, 0.5], ["N", "8p", 0.1729, 0.3225, 0], ["Cl", "4j", 0, 0.1227, 0.5]], "relaxed_in": "r²SCAN", "starting_structure": "a measured one from the Crystallography Open Database"}, "ground_state": {"method": "r²SCAN", "program": "dft", "energy_above_hull_meV_per_atom": 0, "magnetic_order": "none"}, "run_times": {"this_property": ["r²SCAN single point with band energies (14 atoms, 40 k-points, bands at 48 k-points): 13 s on 4 vCPUs (AMD EPYC).", "r²SCAN single point with band energies, 4 runs (14 atoms, 40 k-points): from 11 s to 16 s (both of those: bands at 320 k-points) on 16 vCPUs (AMD EPYC), summing to 51 s.", "BoltzTraP2, band interpolation and Boltzmann transport (14 atoms, 3 bands, 504 irreducible k-points): 5 s on 4 vCPUs (AMD EPYC).", "Together these used 15 vCPU-minutes."]}}